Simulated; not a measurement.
{"formula": "HgF2", "space_group": "Fm-3m", "property": "relaxed structure and ground state", "method": {"name": "revPBE+D3", "program": "dft", "in_general": "The crystal is relaxed with density functional theory in a plane-wave PAW code, using revPBE+D3, with spin. That is revPBE, a GGA functional, with the D3(BJ) correction for dispersion forces. DFT starts from a learned potential's guess (PET-MAD or PET-OMat) where that lies near the starting structure, and from the starting structure too where the guess goes far. A few collinear magnetic orders are tried wherever a moment survives, and the relaxation keeps the starting symmetry unless such an order lowers it. All this is at 0 K, for perfectly ordered crystals, without zero-point energy, spin–orbit coupling or a Hubbard U."}, "values": {"volume_Å3_per_atom": 14.96, "density_g_per_cm3": 8.83, "formation_energy_eV_per_atom": -1.333, "band_gap_eV": 1.05, "least_direct_gap_eV": 1.05, "magnetic_order": "none"}, "structure": {"cell": {"a": 5.641}, "sites": [["Hg", "4a", 0, 0, 0], ["F", "8c", 0.25, 0.25, 0.25]], "relaxed_in": "revPBE+D3", "starting_structure": "a measured one from the Crystallography Open Database", "before_relaxation": {"space_group": "Fm-3m", "cell": {"a": 5.54}, "sites": [["Hg", "4a", 0, 0, 0], ["F", "8c", 0.25, 0.25, 0.25]]}}, "measured": ["Measured at an unlisted temperature: a = 5.540 Å (Ebert and Woitinek, Zeitschrift für anorganische und allgemeine Chemie, 1933; COD 1010580). Cells that old were often given in kX units, and so may be 0.2% too short. The relaxed volume is 5.6% larger."], "notes_on_the_results": {"notes": ["Relaxed HgF₂: space group Fm-3m, 3 atoms in the primitive cell, 14.96 Å³ per atom, 8.83 g/cm³", "Neighbours: Hg has 8 F at 2.44 Å [HgF₈ cube]. F has 4 Hg at 2.44 Å. The shortest Hg–Hg distance is 3.99 Å.", "Formation energy: −1.333 eV per atom, from bcc Hg (space group Im-3m; revPBE+D3 puts this form 12 meV per atom lower than α-Hg) and F₂ molecules.", "Magnetism: no moments survive from a start with parallel spins.", "Band gap (revPBE+D3): 1.05 eV, direct, at Γ."]}, "run_times": {"this_calculation": ["revPBE+D3 single point (3 atoms, 6×6×6 k-mesh, spin-polarised): 1 s on 4 vCPUs (AMD EPYC).", "revPBE+D3 relaxation, 2 runs (3 atoms): 2 s (1,024 k-points, 2 steps) and 4 s (6×6×6 k-mesh, 7 steps) on 4 vCPUs (Intel Xeon).", "revPBE+D3 single point with band energies, 2 runs (3 atoms, 6×6×6 k-mesh): 1 s (bands at 2 k-points) and 2 s (bands at 68 k-points) on 4 vCPUs.", "s-dftd3, D3 dispersion energies at several volumes (3 atoms): 1 s on 4 vCPUs (AMD EPYC).", "Together these used 44 vCPU-seconds."]}}